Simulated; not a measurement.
{"step": "BHOC(CH3)(CHC(CH3)(O))* → BOC(CH3)(CHC(CH3)(O))* + H*", "face": "Cu(111)", "about": "Part of a network of reactions for the thermal atomic layer deposition of Cu on itself. The slab was cut from the crystal at rev-vdW-DF2's lattice (a = 3.608 Å), and is 6.2 Å thick, with its lowest 50% of atoms held. In rev-vdW-DF2's tests of this slab with Cl, CO and an adatom, a finer k-mesh than the energies' moved an energy of adsorption by up to 0.02 eV (1.4%), a wider cell (where the site was the same) by 0.03 eV (2.2%), and more held layers by 0.04 eV (3.0%), where the percentages are of those energies' mean size.", "method": "Plane-wave PAW DFT in our DFT code. rev-vdW-DF2 made the structures and vibrations, from starts that learned potentials proposed, and r²SCAN+rVV10, optB88-vdW and RPBE are single points on those structures. optB88-vdW is close kin to rev-vdW-DF2, so their agreement shows little, and RPBE has no dispersion, so it binds large fragments too weakly. A star marks what is adsorbed. Each fragment is alone in its cell on a clean face, where a film that grows is crowded and rough. Energies are electronic, with no zero-point energy unless they say so. The slab is Cu64, with its lowest 32 atoms held, in a cell of 0.90 nm² by 25 Å, with a dipole correction. Its k-mesh is 2×2 shifted for structures and 4×4 shifted for energies, which are extrapolated from a Gaussian smearing of 0.2 eV. Each energy had a search for lower electronic states. rev-vdW-DF2's also tested for a magnet, and the other methods have spin only where it found one. Wavenumbers are with the slab held still, so by the reduced mass the stretch of a bond to one of its atoms is too low, by up to about half where that atom is much the lighter. Reactants and products are each at their lowest found, and apart, from runs that aren't among those timed here. Atoms count as bonded within 1.22 times the sum of their covalent radii plus 0.1 Å, and hollows of different stacking aren't told apart.", "search": "The learned potential PET-MAD began 18 scans and 40 guesses with the bonds half made, and refined the lowest, which it also tried at 24 other places. Another learned potential climbed from 32 copies of the lowest tops. DFT tried 4 of the lowest paths, and a lower one may exist. Moves between sites and conformers are taken to be faster than the step. One calculator jumped between all these structures, which is the likely cause of any warning on its trajectory's energy.", "known_errors": ["Against 15 barriers of small molecules on Ru, Rh, Ir and NiAl, derived from measurements (three are those of functionals that match molecular beams, one of them RPBE), the mean absolute error was 0.41 eV (46% of the mean size) in rev-vdW-DF2, 0.50 (55%) in r²SCAN+rVV10, 0.35 (39%) in optB88-vdW and 0.16 (18%) in RPBE. On average rev-vdW-DF2 put the 7 from the gas 0.56 eV (77%) too low, the 5 splittings on the surface 0.29 eV (31%) too low and the 3 recombinations 0.28 eV (22%) too high. In rev-vdW-DF2, 29 differences between them of over 0.2 eV (0.87 on average) were 58% off, and 86% had the right sign. So rev-vdW-DF2 missed our pass mark (0.2 eV and 25%, with differences under 50% off and 85% right in sign). RPBE met it. Trends between faces are barely tested. No measured case had a halogen, a precursor or a large ligand, or was on Mo or a silicide.", "A random 162 steps were searched again on PET-MAD alone, about three times as hard and from another seed. In rev-vdW-DF2 its top was over 0.1 eV lower (about 14% of a typical barrier) in 24, and that much higher in 11. Only 10 of the lower ones were converged saddles that lead to the products, and those were at most 0.5 eV lower.", "As a test of the program alone, VASP made r²SCAN+rVV10 single points on the same structures for 1099 steps of smaller fragments without spin. Its barriers differed from our DFT code's by a mean 0.004 eV (0.6% of their mean size), and by at most 0.03."], "outcome": "The top is a saddle that was converged on DFT's forces, with a negative curvature along its mode. DFT relaxations from its two sides gave the structures before and after it. Those could stop at 0.05 eV/Å, so either may be a shelf and no true minimum.", "top_above_the_reactants_eV": {"rev-vdW-DF2": 0.38, "r²SCAN+rVV10": 0.37, "optB88-vdW": 0.42, "RPBE": 0.18, "range": "0.24 eV, 71% of their mean size (0.05 eV without RPBE)"}, "reaction_energy_eV": {"rev-vdW-DF2": 0.01, "r²SCAN+rVV10": -0.01, "optB88-vdW": 0.04, "RPBE": -0.29, "range": "0.33 eV, of values near zero (0.05 eV without RPBE)", "signs": "differ, but only by RPBE's"}, "rates": {"about": "By transition-state theory, at kT/h over the highest in free energy of the top and the two sides, with no tunnelling, diffusion or count of equivalent paths. Where two fragments meet, a constant is per site, and is to be multiplied by both coverages. The adsorbate's atoms vibrate harmonically on a rigid slab, with imaginary modes and those under 50 cm⁻¹ raised to that, which understates the entropy of what is loosely bound.", "°C": [200, 300, 400], "forward": {"rev-vdW-DF2_zero_point_change_to_the_top_eV": -0.09, "rev-vdW-DF2_prefactor_over_the_top_at_300_°C_per_s": "1.5e+13", "log10_rate_constant_per_s": {"rev-vdW-DF2": [10.0, 10.6, 11.1], "r²SCAN+rVV10": [10.2, 10.7, 11.2], "optB88-vdW": [9.6, 10.2, 10.7], "RPBE": [12.1, 12.4, 12.5], "range": [2.5, 2.2, 1.8], "range_without_RPBE": [0.6, 0.5, 0.5]}}, "backward": {"rev-vdW-DF2_zero_point_change_to_the_top_eV": -0.05, "rev-vdW-DF2_prefactor_over_the_top_at_300_°C_per_s": "1.2e+13", "log10_rate_constant_per_s": {"rev-vdW-DF2": [9.6, 10.2, 10.7], "r²SCAN+rVV10": [9.5, 10.1, 10.6], "optB88-vdW": [9.5, 10.1, 10.6], "RPBE": [8.5, 9.3, 9.9], "range": [1.1, 0.9, 0.8], "range_without_RPBE": [0.1, 0.1, 0.1]}}}, "in_rev-vdW-DF2": {"apart": {"BHOC(CH3)(CHC(CH3)(O))*": "B to 3 Cu; H to 1 Cu", "BOC(CH3)(CHC(CH3)(O))*": "B to 3 Cu; O to 1 Cu", "H*": "H to 3 Cu"}, "along_the_path": {"before": {"eV_against_the_top_on_the_structures_mesh": -0.36, "parting_B1–H2_Å": 1.29, "bonded": "B to 3 Cu; H to 1 Cu"}, "top": {"eV_against_the_top_on_the_structures_mesh": 0.0, "parting_B1–H2_Å": 1.82, "bonded": "B to 3 Cu; H to 1 Cu; O to 1 Cu"}, "after": {"eV_against_the_top_on_the_structures_mesh": -0.27, "parting_B1–H2_Å": 2.78, "bonded": "B to 3 Cu; H to 3 Cu"}}, "at_the_top": {"bonds_to_the_slab_Å": {"B1–Cu(s)": [2.0, 2.07, 2.1], "H2–Cu(s)": [1.61], "O16–Cu(s)": [2.23]}, "own_bonds_Å": {"B1–O3": 1.36, "O3–C4": 1.37, "C4–C5": 1.49, "C4–C9": 1.36, "C9–C11": 1.46, "C11–C12": 1.51, "C11–O16": 1.25}, "bader_charge_e": -0.24, "bader_charges_e": {"B1": 0.81, "O3": -1.36, "C4": 0.53, "C5": 0.03, "C9": -0.02, "C11": 0.89, "C12": -0.02, "O16": -1.13}, "work_function_eV": {"clean": 5.02, "with_it": 3.7}, "d_band_centre_of_the_bonded_atoms_when_clean_eV": -2.44, "largest_move_of_a_slab_atom_Å": 0.12, "wavenumbers_cm-1": "599i 45 45 58 80 85 104 119 143 193 198 251 284 339 364 400 472 497 527 602 626 814 845 907 951 988 1010 1015 1143 1189 1233 1321 1336 1354 1397 1408 1414 1416 1423 1524 1622 2903 2907 2980 2985 3046 3052 3089", "structure_Å": "B1 0.00 0.00 1.43; H2 -0.93 -1.56 1.23; O3 -0.15 0.21 2.76; C4 -0.25 1.43 3.39; C5 1.05 1.92 3.91; H6 1.52 1.16 4.54; H7 1.73 2.09 3.05; H8 0.94 2.86 4.46; C9 -1.44 2.08 3.52; H10 -1.41 3.00 4.09; C11 -2.74 1.69 2.99; C12 -3.91 2.54 3.40; H13 -3.91 2.73 4.48; H14 -3.82 3.53 2.90; H15 -4.85 2.08 3.08; O16 -2.90 0.73 2.21; Cu(s) 0.18 -1.45 0.06; Cu(s) -1.11 0.90 -0.07; Cu(s) 1.40 0.81 0.08; Cu(s) -3.67 0.81 0.11"}}, "run_times": ["a search for a fragment's poses with the learned potential PET-MAD (80 atoms): 648 s on 16 vCPUs (AMD EPYC).", "a search for a step's saddles with the learned potential PET-MAD (80 atoms): 667 s on 16 vCPUs (Intel Xeon).", "rev-vdW-DF2 search for a saddle and its ends in our DFT code, with the learned potential PET-MAD choosing the steps, 2 runs (80 atoms): 626 to 1,023 s each on 16 vCPUs (AMD EPYC, Intel Xeon).", "rev-vdW-DF2 relaxation of a slab in our DFT code (64 atoms): 33 s on 16 vCPUs (AMD EPYC).", "rev-vdW-DF2 single point on a slab in our DFT code, with a search for lower electronic states, 3 runs (64 to 80 atoms): 22 to 556 s each on 16 vCPUs (AMD EPYC).", "r²SCAN+rVV10 single point on a slab in our DFT code, with a search for lower electronic states, 2 runs (64 to 80 atoms): 160 to 210 s each on 16 vCPUs (AMD EPYC).", "optB88-vdW single point on a slab in our DFT code, with a search for lower electronic states, 2 runs (64 to 80 atoms): 55 to 73 s each on 16 vCPUs (AMD EPYC, Intel Xeon).", "RPBE single point on a slab in our DFT code, with a search for lower electronic states, 2 runs (64 to 80 atoms): 50 to 232 s each on 16 vCPUs (AMD EPYC, Intel Xeon).", "searches for saddles and their ends with a learned potential, and not DFT (80 atoms): 22 s on one shared H100.", "rev-vdW-DF2 force constants of an adsorbate by finite differences in our DFT code, 3 runs (80 atoms): 560 to 1,194 s each on 16 vCPUs (AMD EPYC, Intel Xeon)."]}